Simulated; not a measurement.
{"formula": "MgCo4In", "space_group": "F-43m", "property": "Bader charges", "method": {"name": "r²SCAN, with Bader's analysis of the density", "program": "our DFT code", "known_error": "In our tests on over 100 crystals, our DFT code's and VASP's mean charges of an element differed by 0.01 e in the median, and by about 0.3 e at most, in perchlorates, where our DFT code's match a calculation with all the electrons."}, "notes": ["A Bader charge is not an oxidation state: in a salt it's usually smaller, and in an alloy it also counts how the atoms share the space.", "Our own script averages the atoms' charges, and gives any maximum of the density on a bond between two like atoms of a non-metal or metalloid to those atoms.", "Electrons between the atoms, as in an electride, count as an atom's unless the density has a maximum there.", "The remaining notes are on the crystal's structure and ground state.", "r²SCAN puts the magnetic metals Cr, Fe and Co too low in energy beside many of their compounds, so one that has been made can seem unstable, most of all where that element is among its competing phases.", "r²SCAN can give a metal moments that are too large, or that the real one lacks, and can choose the wrong order."], "structure": {"cell": {"a": 6.9}, "sites": [["Mg", "4a", 0, 0, 0], ["Co", "16e", 0.6256, 0.6256, 0.6256], ["In", "4c", 0.25, 0.25, 0.25]], "relaxed_in": "r²SCAN", "starting_structure": "a calculated one from the Alexandria database"}, "values": {"mean_charges_e": {"Mg": 1.61, "Co": -0.43, "In": 0.12}, "mean_basin_volumes_Å3": {"Mg": 5.5, "Co": 14.5, "In": 18.6}}, "ground_state": {"method": "r²SCAN", "program": "our DFT code", "energy_above_hull_meV_per_atom": 88, "magnetic_order": "ferromagnetic"}, "run_times": {"this_property": ["Our DFT code, r²SCAN single point with Bader charges (6 atoms, 10×10×10 k-mesh, spin-polarised): 48 s on 4 vCPUs (AMD EPYC)."]}}